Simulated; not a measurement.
{"formula": "Sc4Co3In", "space_group": "P4/mmm", "property": "magnetocrystalline anisotropy and orbital moments", "method": {"name": "r²SCAN with spin–orbit coupling, in the projected form, by second variation, summed by tetrahedra", "program": "dft", "known_error": "On 20 ferromagnetic metals in our tests, given their measured structures and orders, it had the measured easy direction for 16 and the anisotropy constant within a factor of two for 10, but another order can reverse its sign. r²SCAN has no unique form for spins that can tilt. On 60 random magnets with small cells, in the DFT code but with smearing, older PAW data and coarser k-meshes, the spin–orbit part in its multicollinear form, which we trust less, differed from the projected form's by a median of 21%, and had the other sign for 6. In the projected form, second variation came within 10% of self-consistent runs for 56 of the 58 of those that had both."}, "notes": ["The anisotropy is for 0 K, and includes the dipolar energy. We haven't tested the orbital moments against measurements.", "An element's sites are numbered as they come in the structure.", "The remaining notes are on the crystal's structure and ground state.", "r²SCAN puts the magnetic metals Cr, Fe and Co too low in energy beside many of their compounds, so one that has been made can seem unstable, most of all where that element is among its competing phases.", "r²SCAN can give a metal moments that are too large, or that the real one lacks, and can choose the wrong order."], "values": {"anisotropy_constant_MJ_per_m3": -0.054, "anisotropy_energy_meV_per_magnetic_atom": -0.016, "easy_plane_at_right_angles_to": "c", "direction_is_clear_of_the_k_point_error": true, "spin_magnetisation_T": 0.12, "orbital_moments_μB": {"spins along c": {"Sc1": -0.01, "Sc2": -0.008, "Co1": 0.044, "Co2": 0.045, "In": -0.003}, "spins along a": {"Sc1": -0.009, "Sc2": -0.004, "Co1": 0.045, "Co2": 0.049, "In": -0.002}}}, "structure": {"cell": {"a": 3.199, "c": 13.564}, "sites": [["Sc", "2g", 0, 0, 0.1147], ["Sc", "2g", 0, 0, 0.3414], ["Co", "1c", 0.5, 0.5, 0], ["Co", "2h", 0.5, 0.5, 0.2353], ["In", "1d", 0.5, 0.5, 0.5]], "relaxed_in": "r²SCAN", "starting_structure": "a guess, made by putting other elements into another crystal's structure, and relaxing or resizing it with learned potentials"}, "ground_state": {"method": "r²SCAN", "program": "dft", "energy_above_hull_meV_per_atom": 1, "magnetic_order": "ferromagnetic"}, "notes_on_the_results": {"notes": ["Spin–orbit coupling is added to the collinear state by second variation. In r²SCAN the spin moments within atomic spheres are Sc1 −0.38, Sc2 −0.20, Co1 1.30, Co2 1.37, In 0.04 μB. The magnetic atoms are taken to be those of Co1 and Co2.", "The spins lie in the plane at right angles to c. Along c they cost 0.0155 meV per magnetic atom more, so K = −0.054 MJ/m³, to within about 0.009 from the k-points and how they are summed.", "In meV per magnetic atom, the energy along a less that along c is made of −0.0194 from spin–orbit coupling in second variation with smearing, +0.0050 from removing the smearing and −0.0012 from the dipolar fields between the atoms (without a sample's shape). Half the change in each element's spin–orbit energy is Sc −0.0034, Co −0.0069, In −0.0086. That splits what two elements cause together equally between them, and would add up to the first part if second order were exact.", "Orbital moments are means over a site's atoms, projected on orthogonalised (Löwdin) atomic orbitals, in second variation, and positive where parallel to the atom's spin.", "The anisotropy field 2|K|/M would be 1.09 T, but no field, magnetic hardness or energy product is given as a value where μ₀M is under 0.2 T.", "The dipolar part is summed over the spin density of the run without spin–orbit coupling. It leaves out each atom's field on itself, taking an atom to be all the points that lie nearest to it. With touching spheres as the atoms, it would be −0.0010 meV per magnetic atom, in place of −0.0012.", "In its projected form, r²SCAN sees the spin density only along the direction that is being tested, so a tilt of the spins away from that direction has no exchange field.", "The finest k-mesh has 2,304 points. The directions' energies are summed on it by tetrahedra, which have no smearing but converge more slowly with the k-mesh. The density, the spin and orbital moments and the elements' shares have a Gaussian smearing of 0.1 eV. The PAW data and the cutoff, of 561 eV, are the defaults of the DFT code."]}, "run_times": {"this_property": ["r²SCAN single point (8 atoms, 288 k-points, spin-polarised): 31 s on 4 vCPUs (Intel Xeon).", "NumPy and SciPy, dipolar sum over the spin density: 6 s on 4 vCPUs (Intel Xeon).", "r²SCAN single point with force-theorem magnetic anisotropy, continued from the converged state (8 atoms, 288 k-points, 2,304-point k-mesh for the non-self-consistent bands, spin-polarised): 3.4 min on 4 vCPUs (Intel Xeon).", "Together these used 16 vCPU-minutes."]}}